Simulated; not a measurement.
{"formula": "C9H14N2O7", "space_group": "P2_1", "property": "band gap", "method": {"name": "HSE06, without phonons or spin–orbit coupling, but for the values that name the coupling", "program": "dft", "known_error": "In our tests on crystals of molecules or rare-gas atoms, HSE06's gap was 2 to 4.6 eV narrower than our G₀W₀'s and 3.8 narrower than one measured band gap, though 0.3 above one edge of absorption."}, "notes": ["HSE06's band edges were sought on its k-mesh, at points where the ground state's bands lie at or near their edges, and where its own levels pointed to a narrower gap. So a place that symmetry doesn't fix is usually taken from those bands, and is only rough.", "Coordinates of k are in the reciprocal axes of the conventional cell."], "values": {"band_gap_eV": 4.75, "gap_type": "indirect", "valence_top_at": "zone-boundary point k = (0.5, 0, −0.5)", "conduction_bottom_at": "near k = (0, 0.25, 0.5)", "least_direct_gap_eV": 4.8, "least_direct_gap_at": "near k = (0, 0.33, 0)", "band_gap_with_spin_orbit_eV": 4.75}, "structure": {"cell": {"a": 5.964, "b": 7.098, "c": 12.64, "beta": 91.79}, "sites": [["C", "2a", 0.013, 0, 0.0086], ["C", "2a", 0.1422, 0.4905, 0.1883], ["C", "2a", 0.1455, 0.497, 0.071], ["C", "2a", 0.1938, 0.9023, 0.3575], ["C", "2a", 0.2047, 0.6972, 0.3258], ["C", "2a", 0.2769, 0.5355, 0.8653], ["C", "2a", 0.3694, 0.5136, 0.04], ["C", "2a", 0.394, 0.4718, 0.2184], ["C", "2a", 0.4406, 0.6227, 0.3019], ["H", "2a", 0.0641, 0.0154, 0.1712], ["H", "2a", 0.0243, 0.9347, 0.3817], ["H", "2a", 0.0435, 0.377, 0.2223], ["H", "2a", 0.1382, 0.6127, 0.3908], ["H", "2a", 0.1288, 0.2901, 0.4573], ["H", "2a", 0.1922, 0.9898, -0.0009], ["H", "2a", 0.1744, 0.6789, 0.6617], ["H", "2a", 0.2365, 0.8711, 0.6123], ["H", "2a", 0.3078, 0.9244, 0.4259], ["H", "2a", 0.3628, 0.3955, 0.4632], ["H", "2a", 0.3791, 0.151, 0.5634], ["H", "2a", 0.4063, 0.0248, 0.2588], ["H", "2a", 0.4431, 0.3319, 0.2456], ["H", "2a", 0.4553, 0.2334, 0.7317], ["O", "2a", 0.0744, 0.6686, 0.2306], ["O", "2a", 0.125, 0.7704, 0.6085], ["O", "2a", 0.2449, 0.0278, 0.2741], ["O", "2a", 0.2643, 0.3122, 0.5022], ["O", "2a", 0.3216, 0.5512, 0.7697], ["O", "2a", 0.45, 0.0454, 0.6068], ["O", "2a", 0.4831, 0.0077, 0.8784], ["N", "2a", 0.0546, 0.5198, 0.8914], ["N", "2a", 0.4393, 0.5328, 0.9432]], "relaxed_in": "r²SCAN+rVV10", "starting_structure": "a measured one from the Crystallography Open Database"}, "ground_state": {"method": "r²SCAN+rVV10", "program": "dft", "energy_above_hull_meV_per_atom": 199, "band_gap_eV": 3.8, "magnetic_order": "none"}, "notes_on_the_results": {"notes": ["Spin–orbit coupling doesn't change the gap in r²SCAN on this structure, and so is taken not to change HSE06's."]}, "run_times": {"this_property": ["HSE06 single point with band energies (64 atoms, 18 k-points, bands at 10 k-points): 2.0 min on 16 vCPUs (Intel Xeon).", "r²SCAN single point, 2 runs (64 atoms): 9 s (16 k-points) and 45 s (80 k-points) on 16 vCPUs (Intel Xeon).", "r²SCAN single point with band energies, 2 runs (64 atoms, 16 k-points): 15 s (bands at 31 k-points) and 53 s (bands at 56 k-points) on 16 vCPUs.", "r²SCAN+SOC single point with band energies (64 atoms, 16 k-points, with a search for the band edges over many further k-points): 2.6 min on 16 vCPUs (Intel Xeon).", "Together these used 1.8 vCPU-hours.", "Of these, the runs added for a study of the band edges with spin–orbit coupling (methods run: r²SCAN, r²SCAN+SOC) used 74 vCPU-minutes.", "A calculation may also rest on runs that weren't added for it."]}}